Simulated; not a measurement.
{"formula": "FeSb2O3Br2", "space_group": "P-1", "property": "band gap", "method": {"name": "HSE06, without phonons or spin–orbit coupling, but for the values that name the coupling", "program": "dft", "known_error": "In our tests on 44 magnetic insulators of 3d metals, HSE06 missed the measured gap, mostly an edge of absorption, by 0.7 eV on average, and was usually too wide."}, "notes": ["Whether the gap is direct is judged in the zone of the magnetic cell, which is twice as large as the crystal's primitive cell and folds its bands.", "Excitations within a partly filled d shell can absorb light far below this gap.", "That is with the moments along c, and is only an estimate, since a magnet's band edges may be other states in the two methods.", "The remaining notes are on the crystal's structure and ground state.", "r²SCAN+U+rVV10 can choose the wrong magnetic order, or give one to a crystal that really has none."], "structure": {"cell": {"a": 5.359, "b": 8.002, "c": 7.822, "alpha": 89.14, "beta": 80.83, "gamma": 83.06}, "sites": [["Fe", "2i", 0.0198, 0.2873, 0.4789], ["Sb", "2i", 0.4016, 0.9761, 0.7002], ["Sb", "2i", 0.4321, 0.5284, 0.7094], ["O", "2i", 0.2721, 0.4644, 0.489], ["O", "2i", 0.2786, 0.7593, 0.6401], ["O", "2i", 0.2883, 0.0821, 0.4829], ["Br", "2i", 0.1545, 0.7784, 0.2046], ["Br", "2i", 0.2507, 0.292, 0.1282]], "relaxed_in": "r²SCAN+U+rVV10 (U = 2.5 eV on Fe)", "starting_structure": "a guess, made by putting other elements into another crystal's structure, and relaxing or resizing it with learned potentials"}, "values": {"band_gap_eV": 2.86, "gap_type": "indirect", "least_direct_gap_eV": 2.9, "band_gap_with_spin_orbit_eV": 2.83, "sizes_of_the_largest_moments_within_atomic_spheres_μB": {"Fe": 3.42}}, "ground_state": {"method": "r²SCAN+U+rVV10", "program": "dft", "energy_above_hull_meV_per_atom": 0, "band_gap_eV": 2.46, "band_gap_with_spin_orbit_eV": 2.43, "magnetic_order": "antiferromagnetic"}, "notes_on_the_results": {"notes": ["The gap with spin–orbit coupling is HSE06's, less the 0.03 eV that the coupling takes from the gap in r²SCAN+U+rVV10 on this structure."]}, "run_times": {"this_property": ["HSE06 single point with band energies, 2 runs (32 atoms, 12 k-points, bands at 9 k-points, spin-polarised): 85 s to 1.7 min each on 32 vCPUs.", "PBEsol+U single point, 2 runs (32 atoms, 6 k-points, spin-polarised): 12 to 21 s each on 4 vCPUs.", "PBEsol+U search for the lowest filling of the orbitals (32 atoms, 6 k-points, spin-polarised, light settings): 52 s on 4 vCPUs (AMD EPYC).", "Together these used 1.7 vCPU-hours."]}}